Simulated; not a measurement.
{"formula": "Sc5Mg2Hf", "space_group": "I4/mmm", "property": "orbital make-up of the electronic states", "method": {"name": "r²SCAN, with Löwdin's projections of the states", "program": "our DFT code", "known_error": "In our tests on 61 crystals, our DFT code and VASP agreed within 0.05 eV on a centre and 1 point on a share nine times in ten, but another choice of orbitals often changes a share by 10 to 60% of itself, and typically moves a centre by 0.1 eV, or by 0.3 for an early metal's d and 0.7 for a metal's p."}, "notes": ["Our DFT code projects the states on free atoms' orbitals, made orthogonal by Löwdin's method, and our own script averages over energy, so counts and shares are approximate.", "A shell's centre is the mean energy of the middle 80% of its filled states, over all its element's atoms, and its marks are the means around their 10% and 90% points. Its count includes its share of the bonds, so a formally empty shell has one too.", "Energies are from the Fermi level, and states are counted down to −17 eV. A shell may have gaps between its marks, so its centre is a mean and needn't be a level. Weight in a distant band can pull a mark far out, and the centre too.", "Densities of states are of both spins, and are converged to about 5%, except beside narrow peaks and in dips. Those at the Fermi level are averaged over about 0.1 eV, so beside a steep edge they take in its tail.", "The rest of the states lies in shells that aren't named, such as most elements' outer s, or in no orbital, as between the atoms. Most metals' empty p shells aren't projected on, so their neighbours' counts and shares take in part of that weight.", "The d shell of Sc is wide enough to take in part of the neighbours' states, so its weight in the filled states and at the Fermi level can be too high.", "These states are calculated without spin–orbit coupling, which would split Hf 5d."], "values": {"filled_shells": {"Sc 3d": {"electrons_per_atom": 1.9, "centre_eV": -0.87, "lower_mark_eV": -2.2, "upper_mark_eV": -0.2}, "Hf 5d": {"electrons_per_atom": 3.3, "centre_eV": -0.84, "lower_mark_eV": -2.0, "upper_mark_eV": -0.2}}, "states_at_the_fermi_level_per_eV_per_atom": 0.84, "mean_states_per_eV_per_atom_in_ranges_from_the_fermi_level": {"−1.5 to 0 eV": 1.09, "−0.3 to 0 eV": 1.26, "0 to 0.3 eV": 0.73, "0 to 1.5 eV": 0.98}, "shares_at_the_fermi_level_percent": {"Sc 3d": 62, "Hf 5d": 18, "the rest": 20}, "states_at_the_fermi_level_per_eV_per_atom_of_its_element": {"Sc 3d": 0.83, "Hf 5d": 1.19}}, "structure": {"cell": {"a": 4.643, "c": 17.668}, "sites": [["Sc", "2a", 0, 0, 0], ["Sc", "8g", 0, 0.5, 0.1226], ["Mg", "4e", 0, 0, 0.2499], ["Hf", "2b", 0, 0, 0.5]], "relaxed_in": "r²SCAN", "starting_structure": "a calculated one from the Alexandria database"}, "ground_state": {"method": "r²SCAN", "program": "our DFT code", "energy_above_hull_meV_per_atom": 22, "magnetic_order": "none"}, "notes_on_the_results": {"notes": ["Within 1.5 eV of the Fermi level the density of states, per eV and atom and averaged over about 0.1 eV, is highest (1.78) at −0.45 eV. It stays above half of that from −0.72 to −0.03 eV. Within 1.5 eV of the Fermi level it is lowest (0.64) at +0.10 eV."]}, "run_times": {"this_property": ["Our DFT code, r²SCAN single point with density of states (8 atoms, 8×8×8 k-mesh, 15×15×15 k-mesh for the density of states): 23 s on 16 vCPUs (AMD EPYC)."]}}